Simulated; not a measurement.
{"series": "Asymmetric high-angle grain boundaries in Al3Sc (L12)", "what_changes": "the misorientation and the plane, drawn at random from those that fit a small cell, and not from a real film's", "about": "These values are gathered from the members' own records, and the series may have further members that aren't given here. A pair of members is compared in the methods that have both. The methods disagree on it if two put it in opposite orders, each by more than any stated margin, and it's otherwise too close to tell if one is within that margin. Signs are counted likewise. A percentage is null where the mean size is within the margin. Agreement between methods doesn't show that they're right.", "quantities": [{"quantity": "the specific resistance at 300 K, in fΩ m²", "methods_and_checks": ["Plane-wave DFT, of one flat boundary in a small repeat, which r²SCAN relaxed from learned potentials' proposals. A resistance is from the Landauer transmission, and leaves out the perfect crystals' ballistic one. We found no usable measurement of the resistance of a boundary or fault in such a compound. On elemental metals' clean boundaries this method missed its lab check, as in earlier studies, since real polycrystals resisted up to several times as much. These energies haven't been compared with measurements."], "members": [{"member": "asymmetric 21.8° boundary (1 -5 3)/(1 -17 5) (Σ21)", "r²SCAN": 1.65, "PBEsol": 1.62, "LAK": 1.67}, {"member": "asymmetric 22.6° boundary (13 -11 3)/(7 13 -9) (Σ13)", "note": "In r²SCAN another form, within 0.01 J/m² of this one, resists 6% more.", "r²SCAN": 1.52, "PBEsol": 1.5, "LAK": 1.54}, {"member": "asymmetric 26.5° boundary (7 -12 4)/(-13 -6 2) (Σ19)", "note": "Fewer than two of the independent searches ended on a form that r²SCAN puts within 0.03 J/m² of this one, so a lower one may well exist. Atoms in the middle between the two boundaries lie up to 0.2 Å from the crystal's sites, so the junction is strained where it meets the perfect crystals, and a longer cell may give other values.", "r²SCAN": 1.79, "PBEsol": 1.77, "LAK": 1.81}, {"member": "asymmetric 27.8° boundary (2 -8 7)/(-10 4 1) (Σ13)", "r²SCAN": 1.78, "PBEsol": 1.76, "LAK": 1.81}, {"member": "asymmetric 33.6° boundary (-2 -13 5)/(-3 -3 2) (Σ33)", "note": "Fewer than two of the independent searches ended on a form that r²SCAN puts within 0.03 J/m² of this one, so a lower one may well exist. In r²SCAN another form, within 0.04 J/m² of this one, resists 11% more.", "r²SCAN": 1.93, "PBEsol": 1.9, "LAK": 1.95}, {"member": "asymmetric 35.4° boundary (1 -4 1)/(-11 -4 5) (Σ27)", "r²SCAN": 1.77, "PBEsol": 1.74, "LAK": 1.78}, {"member": "asymmetric 38.8° boundary (-8 -11 10)/(16 -5 -2) (Σ95)", "r²SCAN": 1.92, "PBEsol": 1.9, "LAK": 1.95}, {"member": "asymmetric 40.5° boundary (5 -14 3)/(-5 -13 6) (Σ23)", "r²SCAN": 1.7, "PBEsol": 1.68, "LAK": 1.73}, {"member": "asymmetric 41.0° boundary (1 -11 7)/(3 -3 1) (Σ57)", "r²SCAN": 2.02, "PBEsol": 1.99, "LAK": 2.03}, {"member": "asymmetric 43.1° boundary (3 -15 5)/(13 -9 3) (Σ37)", "r²SCAN": 1.93, "PBEsol": 1.9, "LAK": 1.95}, {"member": "asymmetric 43.2° boundary (5 -8 4)/(-10 -2 1) (Σ35)", "note": "In r²SCAN another form, within 0.01 J/m² of this one, resists 6% more.", "r²SCAN": 1.85, "PBEsol": 1.84, "LAK": 1.87}, {"member": "asymmetric 44.4° boundary (1 -11 5)/(-1 -1 1) (Σ21)", "r²SCAN": 1.93, "PBEsol": 1.91, "LAK": 1.94}, {"member": "asymmetric 45.0° boundary (4 -4 1)/(-1 -14 10) (Σ99)", "note": "In r²SCAN another form, within 0.04 J/m² of this one, resists 6% more.", "r²SCAN": 2.05, "PBEsol": 2.01, "LAK": 2.07}, {"member": "asymmetric 46.4° boundary (12 -11 5)/(16 -3 -5) (Σ29)", "r²SCAN": 1.84, "PBEsol": 1.82, "LAK": 1.86}, {"member": "asymmetric 46.8° boundary (1 -12 8)/(14 -3 2) (Σ19)", "r²SCAN": 1.71, "PBEsol": 1.69, "LAK": 1.73}, {"member": "asymmetric 48.2° boundary (5 -7 1)/(-1 -1 1) (Σ15)", "r²SCAN": 1.98, "PBEsol": 1.97, "LAK": 1.99}, {"member": "asymmetric 48.6° boundary (2 -5 0)/(-14 -1 8) (Σ87)", "r²SCAN": 1.88, "PBEsol": 1.85, "LAK": 1.91}, {"member": "asymmetric 48.9° boundary (1 -4 0)/(-10 -2 7) (Σ51)", "r²SCAN": 2.01, "PBEsol": 1.99, "LAK": 2.04}, {"member": "asymmetric 50.1° boundary (2 -3 0)/(-2 8 -7) (Σ39)", "r²SCAN": 1.8, "PBEsol": 1.77, "LAK": 1.83}, {"member": "asymmetric 51.7° boundary (6 -8 5)/(2 0 -1) (Σ25)", "r²SCAN": 2.05, "PBEsol": 2.04, "LAK": 2.07}, {"member": "asymmetric 52.2° boundary (3 -4 0)/(2 -11 10) (Σ75)", "r²SCAN": 1.95, "PBEsol": 1.92, "LAK": 1.98}, {"member": "asymmetric 52.2° boundary (5 -11 3)/(-5 -9 7) (Σ31)", "r²SCAN": 1.91, "PBEsol": 1.88, "LAK": 1.92}, {"member": "asymmetric 54.0° boundary (-2 -11 8)/(-4 -1 2) (Σ63)", "r²SCAN": 1.92, "PBEsol": 1.9, "LAK": 1.94}, {"member": "asymmetric 61.9° boundary (1 -5 5)/(-7 -1 1) (Σ17)", "note": "Atoms in the middle between the two boundaries lie up to 0.2 Å from the crystal's sites, so the junction is strained where it meets the perfect crystals, and a longer cell may give other values. In r²SCAN another form, within 0.01 J/m² of this one, resists 15% more.", "r²SCAN": 1.77, "PBEsol": 1.75, "LAK": 1.77}], "agreement": {"margin": 0.06, "all methods": {"on_each_member's_sign": {"agree": 24, "disagree": 0}, "on_each_pair's_order": {"agree": 200, "disagree": 0, "too_close_to_tell": 76}}, "PBEsol against r²SCAN": {"on_each_member's_sign": {"agree": 24, "disagree": 0}, "on_each_pair's_order": {"agree": 203, "disagree": 0, "too_close_to_tell": 73}, "mean_difference": -0.0233, "mean_absolute_difference_as_percent_of_the_mean_size": 1.3, "mean_absolute_difference_in_changes_between_members_as_percent_of_their_mean_size": 5.4}, "LAK against r²SCAN": {"on_each_member's_sign": {"agree": 24, "disagree": 0}, "on_each_pair's_order": {"agree": 205, "disagree": 0, "too_close_to_tell": 71}, "mean_difference": 0.02, "mean_absolute_difference_as_percent_of_the_mean_size": 1.1, "mean_absolute_difference_in_changes_between_members_as_percent_of_their_mean_size": 6.0}}}, {"quantity": "the energy, in J/m²", "methods_and_checks": ["Plane-wave DFT, of one flat boundary in a small repeat, which r²SCAN relaxed from learned potentials' proposals. A resistance is from the Landauer transmission, and leaves out the perfect crystals' ballistic one. We found no usable measurement of the resistance of a boundary or fault in such a compound. On elemental metals' clean boundaries this method missed its lab check, as in earlier studies, since real polycrystals resisted up to several times as much. These energies haven't been compared with measurements."], "members": [{"member": "asymmetric 21.8° boundary (1 -5 3)/(1 -17 5) (Σ21)", "r²SCAN": 1.12, "PBEsol": 1.07, "RPBE": 0.93}, {"member": "asymmetric 22.6° boundary (13 -11 3)/(7 13 -9) (Σ13)", "note": "In r²SCAN another form, within 0.01 J/m² of this one, resists 6% more.", "r²SCAN": 1.04, "PBEsol": 1.01, "RPBE": 0.87}, {"member": "asymmetric 26.5° boundary (7 -12 4)/(-13 -6 2) (Σ19)", "note": "Fewer than two of the independent searches ended on a form that r²SCAN puts within 0.03 J/m² of this one, so a lower one may well exist. Atoms in the middle between the two boundaries lie up to 0.2 Å from the crystal's sites, so the junction is strained where it meets the perfect crystals, and a longer cell may give other values.", "r²SCAN": 1.16, "PBEsol": 1.13, "RPBE": 0.97}, {"member": "asymmetric 27.8° boundary (2 -8 7)/(-10 4 1) (Σ13)", "r²SCAN": 1.06, "PBEsol": 1.02, "RPBE": 0.88}, {"member": "asymmetric 33.6° boundary (-2 -13 5)/(-3 -3 2) (Σ33)", "note": "Fewer than two of the independent searches ended on a form that r²SCAN puts within 0.03 J/m² of this one, so a lower one may well exist. In r²SCAN another form, within 0.04 J/m² of this one, resists 11% more.", "r²SCAN": 1.21, "PBEsol": 1.19, "RPBE": 1.02}, {"member": "asymmetric 35.4° boundary (1 -4 1)/(-11 -4 5) (Σ27)", "r²SCAN": 1.17, "PBEsol": 1.16, "RPBE": 0.98}, {"member": "asymmetric 38.8° boundary (-8 -11 10)/(16 -5 -2) (Σ95)", "r²SCAN": 1.17, "PBEsol": 1.15, "RPBE": 0.98}, {"member": "asymmetric 40.5° boundary (5 -14 3)/(-5 -13 6) (Σ23)", "r²SCAN": 1.17, "PBEsol": 1.15, "RPBE": 0.98}, {"member": "asymmetric 41.0° boundary (1 -11 7)/(3 -3 1) (Σ57)", "r²SCAN": 1.19, "PBEsol": 1.16, "RPBE": 1.0}, {"member": "asymmetric 43.1° boundary (3 -15 5)/(13 -9 3) (Σ37)", "r²SCAN": 1.19, "PBEsol": 1.18, "RPBE": 1.0}, {"member": "asymmetric 43.2° boundary (5 -8 4)/(-10 -2 1) (Σ35)", "note": "In r²SCAN another form, within 0.01 J/m² of this one, resists 6% more.", "r²SCAN": 1.13, "PBEsol": 1.12, "RPBE": 0.94}, {"member": "asymmetric 44.4° boundary (1 -11 5)/(-1 -1 1) (Σ21)", "r²SCAN": 1.07, "PBEsol": 1.05, "RPBE": 0.89}, {"member": "asymmetric 45.0° boundary (4 -4 1)/(-1 -14 10) (Σ99)", "note": "In r²SCAN another form, within 0.04 J/m² of this one, resists 6% more.", "r²SCAN": 1.23, "PBEsol": 1.2, "RPBE": 1.03}, {"member": "asymmetric 46.4° boundary (12 -11 5)/(16 -3 -5) (Σ29)", "r²SCAN": 1.12, "PBEsol": 1.09, "RPBE": 0.93}, {"member": "asymmetric 46.8° boundary (1 -12 8)/(14 -3 2) (Σ19)", "r²SCAN": 1.04, "PBEsol": 1.0, "RPBE": 0.87}, {"member": "asymmetric 48.2° boundary (5 -7 1)/(-1 -1 1) (Σ15)", "r²SCAN": 1.09, "PBEsol": 1.08, "RPBE": 0.91}, {"member": "asymmetric 48.6° boundary (2 -5 0)/(-14 -1 8) (Σ87)", "r²SCAN": 1.21, "PBEsol": 1.2, "RPBE": 1.02}, {"member": "asymmetric 48.9° boundary (1 -4 0)/(-10 -2 7) (Σ51)", "r²SCAN": 1.14, "PBEsol": 1.12, "RPBE": 0.95}, {"member": "asymmetric 50.1° boundary (2 -3 0)/(-2 8 -7) (Σ39)", "r²SCAN": 1.18, "PBEsol": 1.16, "RPBE": 0.99}, {"member": "asymmetric 51.7° boundary (6 -8 5)/(2 0 -1) (Σ25)", "r²SCAN": 1.1, "PBEsol": 1.07, "RPBE": 0.92}, {"member": "asymmetric 52.2° boundary (3 -4 0)/(2 -11 10) (Σ75)", "r²SCAN": 1.17, "PBEsol": 1.14, "RPBE": 0.97}, {"member": "asymmetric 52.2° boundary (5 -11 3)/(-5 -9 7) (Σ31)", "r²SCAN": 1.06, "PBEsol": 1.03, "RPBE": 0.88}, {"member": "asymmetric 54.0° boundary (-2 -11 8)/(-4 -1 2) (Σ63)", "r²SCAN": 1.17, "PBEsol": 1.13, "RPBE": 0.97}, {"member": "asymmetric 61.9° boundary (1 -5 5)/(-7 -1 1) (Σ17)", "note": "Atoms in the middle between the two boundaries lie up to 0.2 Å from the crystal's sites, so the junction is strained where it meets the perfect crystals, and a longer cell may give other values. In r²SCAN another form, within 0.01 J/m² of this one, resists 15% more.", "r²SCAN": 0.82, "PBEsol": 0.8, "RPBE": 0.69}], "agreement": {"margin": 0.03, "all methods": {"on_each_member's_sign": {"agree": 24, "disagree": 0}, "on_each_pair's_order": {"agree": 188, "disagree": 0, "too_close_to_tell": 88}}, "PBEsol against r²SCAN": {"on_each_member's_sign": {"agree": 24, "disagree": 0}, "on_each_pair's_order": {"agree": 191, "disagree": 0, "too_close_to_tell": 85}, "mean_difference": -0.025, "mean_absolute_difference_as_percent_of_the_mean_size": 2.2, "mean_absolute_difference_in_changes_between_members_as_percent_of_their_mean_size": 14.2}, "RPBE against r²SCAN": {"on_each_member's_sign": {"agree": 24, "disagree": 0}, "on_each_pair's_order": {"agree": 192, "disagree": 0, "too_close_to_tell": 84}, "mean_difference": -0.185, "mean_absolute_difference_as_percent_of_the_mean_size": 16.4, "mean_absolute_difference_in_changes_between_members_as_percent_of_their_mean_size": 14.4}}}]}